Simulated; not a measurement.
{"formula": "Pb2MnWO6", "space_group": "Pnma", "property": "band gap", "method": {"name": "HSE06, without phonons or spin–orbit coupling, but for the values that name the coupling", "program": "dft", "known_error": "In our tests on 44 magnetic insulators of 3d metals, HSE06 missed the measured gap, mostly an edge of absorption, by 0.7 eV on average, and was usually too wide."}, "notes": ["Excitations within a partly filled d shell can absorb light far below this gap.", "That is with the moments along c, and is only an estimate, since a magnet's band edges may be other states in the two methods.", "Coordinates of k are in the reciprocal axes of the conventional cell.", "The remaining notes are on the crystal's structure and ground state.", "r²SCAN+U can choose the wrong magnetic order, or give one to a crystal that really has none."], "values": {"band_gap_eV": 3.07, "gap_type": "indirect", "valence_top_at": "zone-boundary point k = (0, 0.5, 0.5)", "conduction_bottom_at": "Γ", "least_direct_gap_eV": 3.12, "least_direct_gap_at": "zone-boundary point k = (0.5, 0, 0)", "band_gap_with_spin_orbit_eV": 2.98, "sizes_of_the_largest_moments_within_atomic_spheres_μB": {"Mn": 4.21}}, "structure": {"cell": {"a": 11.76, "b": 7.984, "c": 5.877}, "sites": [["Pb", "8d", 0.1505, 0.0064, 0.2059], ["Mn", "4c", 0.3856, 0.25, 0.2374], ["W", "4c", 0.1154, 0.25, 0.7505], ["O", "4c", 0.0062, 0.25, 0.9833], ["O", "4c", 0.0174, 0.25, 0.5142], ["O", "4c", 0.2332, 0.25, 0.0428], ["O", "4c", 0.252, 0.25, 0.565], ["O", "8d", 0.1396, 0.0131, 0.788]], "relaxed_in": "r²SCAN+U (U = 1.7 eV on Mn and 3 eV on W)", "starting_structure": "a calculated one from the Materials Project"}, "ground_state": {"method": "r²SCAN+U", "program": "dft", "energy_above_hull_meV_per_atom": 0, "band_gap_eV": 2.31, "band_gap_with_spin_orbit_eV": 2.22, "magnetic_order": "antiferromagnetic"}, "notes_on_the_results": {"notes": ["The gap with spin–orbit coupling is HSE06's, less the 0.09 eV that the coupling takes from the gap in r²SCAN+U on this structure."]}, "run_times": {"this_property": ["HSE06 single point with band energies (40 atoms, 18 k-points, bands at 7 k-points, spin-polarised): 3.8 min on 32 vCPUs (Intel Xeon)."]}}